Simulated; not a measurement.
{"reaction": "Mo(NMe2)4 + HF → MoF(NMe2)3 + HNMe2", "what": "Exchange of NMe2 in tetrakis(dimethylamido)molybdenum with HF, in the gas", "ligands": {"NMe2": "dimethylamido"}, "about": "Each species is calculated as one uncharged molecule in vacuum, in its lowest form found, whatever its form in a real solid, liquid or vapour. Molecules are chosen to fill series, and some have never been made.", "series": ["Exchange of NMe2 in M(NMe2)4 with HF, in the gas", "Exchange of NMe2 in Mo(NMe2)4 with a co-reactant, in the gas"], "method": {"program": "The DFT code, in Gaussian basis sets, with all electrons and scalar relativity (X2C).", "structures": "Shapes, conformers and spins were searched with the learned potential OrbMol-v2. The lowest few of each spin were then relaxed in PBE0-D3(BJ), which also gave the harmonic vibrations. That used x2c-TZVPPall on C and H, and the energies' basis on other atoms.", "energies": "Single points on those structures, each with a search for lower electronic states, in x2c-TZVPPall (quadruple zeta from K on) with added diffuse functions, and with no counterpoise correction. Open shells are unrestricted, and so is a singlet where that lowers it. Each species has the spin that is lowest in ωB97M-V, which is the main method. ωB97M(2) is a double hybrid. Its second-order term can fail badly for a partly filled d shell, above all in the first row.", "CCSD(T)": "On restricted Hartree–Fock orbitals, in x2c-TZVPPall, plus MP2's change on going to x2c-QZVPPall with added diffuse functions. Hf to Hg instead have cc-pwCVTZ-PP and cc-pwCVQZ-PP, with core potentials. The valence is correlated, with any shells just under it, and the rest is frozen. It isn't extrapolated to a complete basis.", "thermal_terms": "An ideal gas at 1 bar, of rigid rotors with PBE0-D3(BJ)'s unscaled harmonic vibrations. The entropy of modes under about 100 cm⁻¹ is damped by Grimme's formula. Only one conformer counts, so entropies and free energies of floppy molecules are rough. All the methods share these terms, and the spin–orbit shift.", "charges_and_bond_orders": "Intrinsic charges and spin populations come from the DFT code's own form of intrinsic atomic orbitals, and bond orders are Wiberg–Mayer indices in similar orbitals.", "spin_orbit_coupling": "Its shift is that of self-consistent two-component PBE0, in a triple-zeta basis with spin–orbit core potentials on heavy atoms. A light degenerate radical has its first-order lowering instead, and a free F, Cl or Br atom has its hydride's shift plus that lowering (an atom's from the DFT code's built-in PBE atom)."}, "check_against_measurements": "This reaction counts as unchecked, as the check had too few cases like it. On 30 measured exchange enthalpies (nearly all the mean, per ligand, of replacing all of a centre's halides, methyls or hydrides with HF or water), ωB97M-V is off by a mean of 5 kJ/mol (11%), and passes the marks that were set beforehand.", "check_of_the_search": "Of 139 random reactions that were searched again, with 2.5 times the effort and other random starts, 0 of 263 species and 2 of 32 saddles came out over 4 kJ/mol lower. The largest fall in a barrier was 41 kJ/mol (13%). The reaction enthalpies moved by a mean of 0.1 kJ/mol (0.04%). That leaves out 1 whose repeat hadn't ended.", "products_less_reactants": {"enthalpy_at_298_K_kJ_per_mol": {"ωB97M-V": -51.0, "PBE0-D3(BJ)": -41.4, "r²SCAN-D4": -50.4, "ωB97M(2)": -44.4, "CCSD(T)": -35.0}, "agreement": "The 5 values agree on its sign. They span 16 kJ/mol, or 31% of ωB97M-V's.", "its_parts_kJ_per_mol": {"ωB97M-V electronic energy": -57.5, "spin–orbit shift": 0.0, "PBE0-D3(BJ) zero-point energy": 11.1, "heating to 298 K": -4.7}, "PBE0-D3(BJ)_entropy_at_298_K_J_per_mol_K": 44, "ωB97M-V_Gibbs_energy_at_1_bar_kJ_per_mol": {"298 K": -64, "500 K": -74, "700 K": -84}, "D3(BJ)_dispersion's_part_of_PBE0's_value_kJ_per_mol": 16.9}, "barrier": {"path": "One step, in the reactant's spin, in which one molecule of the co-reactant binds to the centre, and passes a hydrogen to the leaving ligand's donor atom. No other mechanism was searched, and one may be faster. Any complex of the two reactants isn't calculated here. Where a Lewis acid meets a base such as NH3 or H2O, the barrier from their complex can be higher by 100 kJ/mol or more.", "search": "It's the lowest found in 128 tries with the learned potential OrbMol-v2, refined in ωB97M-V. It was followed downhill to both sides in ωB97M-V too.", "check_against_measurements": "This kind of step is unchecked, as the check had no such case. A check on 9 measured activation energies (of β-hydride elimination from alkyls of B, Al and Ga, and of the decay of SiH4, Si2H6 and GeH4) missed its marks, as only 5 gave a saddle in PBE0. With ωB97M-V added for such saddles, 9 of the same cases give one, and ωB97M-V is off by a mean of 10 kJ/mol (6.3%), and most on Si2H6, whose saddle lies under its products. Its changes between like molecules are 83% off, and too few are clear for a verdict.", "notes": ["PBE0-D3(BJ) gave no saddle here that could be followed down to both sides, so for this barrier the structures and vibrations of the saddle and the reactants are ωB97M-V's.", "The saddle lies below the separate reactants, which first bind to each other."], "from_the_separate_reactants_to_the_saddle_without_tunnelling": {"enthalpy_at_298_K_kJ_per_mol": {"ωB97M-V": -43.3, "PBE0-D3(BJ)": -44.0, "r²SCAN-D4": -52.6, "ωB97M(2)": -42.1, "CCSD(T)": -39.7}, "agreement": "The 5 values agree on its sign. They span 13 kJ/mol, or 30% of ωB97M-V's.", "its_parts_kJ_per_mol": {"ωB97M-V electronic energy": -43.3, "spin–orbit shift": 0.0, "ωB97M-V zero-point energy": 6.5, "heating to 298 K": -6.4}, "ωB97M-V_entropy_at_298_K_J_per_mol_K": -147, "ωB97M-V_Gibbs_energy_at_1_bar_kJ_per_mol": {"298 K": 0, "500 K": 30, "700 K": 59}, "D3(BJ)_dispersion's_part_of_PBE0's_value_kJ_per_mol": -10.7}, "saddle_in_ωB97M-V_with_PBE0's_charges_and_orders": {"imaginary_wavenumber_cm⁻¹": 151, "breaking": [{"bond": "F–H", "length_Å": 1.063, "order": 0.45}, {"bond": "Mo–N", "length_Å": 2.049, "order": 0.68}], "forming": [{"bond": "N–H", "length_Å": 1.381, "order": 0.36}, {"bond": "Mo–F", "length_Å": 2.782, "order": 0.07}], "moving_hydrogen's_intrinsic_charge_e": 0.38, "centre's_intrinsic_charge_e": 1.14, "atoms_Å": "Mo 0.000 0.000 0.000; C 0.088 2.871 0.798; N 0.742 1.571 0.801; C 2.105 1.660 1.302; H 0.650 3.601 0.206; H 0.006 3.267 1.816; H -0.915 2.787 0.381; H 2.589 0.685 1.258; H 2.115 2.003 2.344; H 2.702 2.370 0.719; C 0.822 -2.876 0.519; N 0.747 -1.495 0.973; C 0.965 -1.414 2.410; H 0.615 -2.940 -0.544; H 0.103 -3.510 1.051; H 1.822 -3.281 0.713; H 1.971 -1.764 2.671; H 0.862 -0.388 2.762; H 0.250 -2.038 2.959; C 0.049 1.369 -2.675; N 0.637 0.259 -1.930; C 2.073 0.154 -2.170; H 0.201 1.240 -3.751; H -1.024 1.414 -2.488; H 0.492 2.328 -2.385; H 2.279 -0.007 -3.233; H 2.481 -0.690 -1.614; H 2.600 1.063 -1.859; C -2.942 -0.619 -0.420; N -1.906 0.097 0.310; C -2.432 0.625 1.561; H -2.537 -1.051 -1.330; H -3.758 0.065 -0.682; H -3.373 -1.426 0.186; H -1.648 1.119 2.135; H -2.860 -0.170 2.183; H -3.227 1.355 1.371; F -0.586 -1.820 -2.021; H -0.019 -0.933 -2.168"}}, "rates": {"method": "Transition-state theory for this one path, with no tunnelling or recrossing, for a free precursor molecule in 100 Pa of the co-reactant. It's capped where the step or its reverse would outrun the collisions of hard spheres 5 Å across. Where the two bind by over about 90 kJ/mol, most of the precursor can be held as their complex, and reacts more slowly than this. It's the forward rate alone, in the high-pressure limit, so a small molecule at a reactor's pressure can be far slower, and a surface far faster. The rates aren't checked against measurements, and an error of 10 kJ/mol changes one 8-fold at 300 °C. The methods share their entropies, whose error can be tenfold too, and isn't in the spread.", "200 °C": {"log10_of_the_rate_per_s": {"ωB97M-V": 6.9, "PBE0-D3(BJ)": 6.9, "r²SCAN-D4": 6.9, "ωB97M(2)": 6.9, "CCSD(T)": 6.7}, "spread_across_methods_in_powers_of_ten": 0.2, "at the cap that the reactants' meeting sets": ["ωB97M-V", "PBE0-D3(BJ)", "r²SCAN-D4", "ωB97M(2)"]}, "300 °C": {"log10_of_the_rate_per_s": {"ωB97M-V": 6.4, "PBE0-D3(BJ)": 6.4, "r²SCAN-D4": 6.9, "ωB97M(2)": 6.3, "CCSD(T)": 6.0}, "spread_across_methods_in_powers_of_ten": 0.9, "at the cap that the reactants' meeting sets": ["r²SCAN-D4"], "in_ωB97M-V": {"set_by": "the saddle", "ΔH_kJ_per_mol": -46, "log10_of_the_prefactor_of_exp(−ΔH/RT)_per_s": 2.2}}, "400 °C": {"log10_of_the_rate_per_s": {"ωB97M-V": 5.8, "PBE0-D3(BJ)": 5.9, "r²SCAN-D4": 6.6, "ωB97M(2)": 5.8, "CCSD(T)": 5.6}, "spread_across_methods_in_powers_of_ten": 1.0, "in_ωB97M-V": {"set_by": "the saddle", "ΔH_kJ_per_mol": -46, "log10_of_the_prefactor_of_exp(−ΔH/RT)_per_s": 2.3}}}, "species": [{"species": "Mo(NMe2)4", "name": "tetrakis(dimethylamido)molybdenum", "formula": "C8H24MoN4", "spin": "singlet", "spins_tried": ["singlet", "triplet"], "starts_relaxed": {"by the learned potential": 66, "by DFT, until clearly higher": 3}, "in_PBE0-D3(BJ)": {"bonds_to_the_centre": [{"ligand": "NMe2", "count": 4, "distances_Å": {"Mo–N": 1.934}, "bond_order": 0.99, "relaxed_force_constant_N_per_m": 339, "ligand's_intrinsic_charge_e": -0.28}], "angles_degrees": {"N–Mo–N": [109, 110]}, "centre's_charge_e": {"intrinsic": 1.11, "Bader": 1.9}, "dipole_moment_D": 0.0, "highest_filled_level_eV": -3.98, "orbital_gap_eV": 3.64, "zero_point_energy_kJ_per_mol": 857.1, "entropy_at_298_K_J_per_mol_K": 585, "strongest_harmonic_infrared_bands_[cm⁻¹,km/mol]": [[973, 242], [984, 165], [2972, 979], [3010, 352], [3109, 153]], "atoms_Å": "Mo 0.000 0.000 0.000; C -0.675 2.126 1.977; N 0.197 1.696 0.908; C 1.407 2.483 0.855; H -1.002 3.164 1.826; H -0.179 2.082 2.957; H -1.565 1.496 2.016; H 2.061 2.119 0.060; H 1.965 2.449 1.802; H 1.183 3.540 0.649; C 0.157 -1.987 2.215; N 0.817 -1.376 1.085; C 2.239 -1.632 1.092; H -0.909 -1.752 2.205; H 0.575 -1.644 3.173; H 0.261 -3.081 2.190; H 2.447 -2.708 1.011; H 2.717 -1.133 0.247; H 2.718 -1.278 2.016; C 0.807 1.239 -2.587; N 0.858 0.075 -1.731; C 1.284 -1.101 -2.453; H 0.139 1.090 -3.448; H 0.452 2.106 -2.027; H 1.802 1.479 -2.986; H 0.631 -1.320 -3.311; H 1.284 -1.971 -1.794; H 2.303 -0.977 -2.846; C -2.850 0.606 -0.617; N -1.874 -0.397 -0.261; C -2.374 -1.734 -0.484; H -2.437 1.605 -0.468; H -3.752 0.518 0.005; H -3.170 0.519 -1.665; H -1.608 -2.472 -0.237; H -2.679 -1.893 -1.529; H -3.252 -1.938 0.144"}}, {"species": "HF", "name": "hydrogen fluoride", "formula": "HF", "smiles": "F", "spin": "singlet"}, {"species": "MoF(NMe2)3", "name": "tris(dimethylamido)fluoromolybdenum", "formula": "C6H18FMoN3", "spin": "singlet", "spins_tried": ["singlet", "triplet"], "electronic_energies_of_other_low_spins_over_this_one_kJ_per_mol": {"triplet": {"ωB97M-V": 24.7, "PBE0-D3(BJ)": 14.1, "r²SCAN-D4": 5.1, "ωB97M(2)": 32.7}}, "starts_relaxed": {"by the learned potential": 74, "by DFT, until clearly higher": 5}, "in_PBE0-D3(BJ)": {"bonds_to_the_centre": [{"ligand": "F", "count": 1, "distances_Å": {"Mo–F": 1.888}, "bond_order": 0.67, "relaxed_force_constant_N_per_m": 354, "ligand's_intrinsic_charge_e": -0.56}, {"ligand": "NMe2", "count": 1, "distances_Å": {"Mo–N": 1.899}, "bond_order": 1.17, "relaxed_force_constant_N_per_m": 386, "ligand's_intrinsic_charge_e": -0.17}, {"ligand": "NMe2", "count": 2, "distances_Å": {"Mo–N": 1.926}, "bond_order": 1.0, "relaxed_force_constant_N_per_m": 335, "ligand's_intrinsic_charge_e": -0.26}], "angles_degrees": {"F–Mo–N": [103, 118], "N–Mo–N": [105, 106]}, "centre's_charge_e": {"intrinsic": 1.25, "Bader": 1.99}, "dipole_moment_D": 2.67, "highest_filled_level_eV": -4.37, "orbital_gap_eV": 3.72, "zero_point_energy_kJ_per_mol": 649.9, "entropy_at_298_K_J_per_mol_K": 531, "strongest_harmonic_infrared_bands_[cm⁻¹,km/mol]": [[627, 147], [971, 124], [2977, 241], [2984, 216], [3021, 130]], "atoms_Å": "Mo 0.000 0.000 0.000; F 1.058 1.324 -0.831; C -2.603 0.630 -1.264; N -1.439 -0.233 -1.218; C -1.369 -1.071 -2.398; H -2.625 1.284 -0.393; H -2.598 1.256 -2.165; H -3.530 0.041 -1.280; H -0.470 -1.686 -2.373; H -1.348 -0.467 -3.313; H -2.242 -1.735 -2.463; C 2.013 -1.882 0.901; N 0.744 -1.763 0.218; C 0.077 -3.038 0.096; H 2.472 -0.897 1.035; H 2.721 -2.488 0.321; H 1.908 -2.349 1.891; H 0.671 -3.739 -0.506; H -0.894 -2.916 -0.381; H -0.081 -3.505 1.078; C -2.154 0.036 2.146; N -0.845 0.424 1.678; C -0.007 0.900 2.756; H -2.751 -0.359 1.324; H -2.689 0.891 2.580; H -2.091 -0.738 2.924; H 0.086 0.162 3.565; H -0.408 1.824 3.193; H 0.998 1.132 2.389"}}, {"species": "HNMe2", "name": "dimethylamine", "formula": "C2H7N", "smiles": "CNC", "spin": "singlet"}], "run_times": ["search over shapes, conformers and spins, with the learned potential OrbMol-v2, 4 runs (2 to 37 atoms): 10 to 682 s each on 4 vCPUs (AMD EPYC).", "PBE0-D3(BJ) relaxations and vibrations, in the DFT code, 2 runs (29 to 37 atoms): 632 to 1,508 s each on 16 vCPUs (AMD EPYC).", "single points in four functionals, with PBE0's charges and bond orders, in the DFT code, 5 runs (29 to 39 atoms): 208 to 1,197 s each on 16 vCPUs (AMD EPYC).", "PBE0-D3(BJ) relaxations and vibrations, in the DFT code, 2 runs (2 to 10 atoms): 4 to 17 s each on 4 vCPUs (AMD EPYC).", "single points in four functionals, with PBE0's charges and bond orders, in the DFT code, 3 runs (2 to 10 atoms): 6 to 28 s each on 4 vCPUs (AMD EPYC).", "PBE0 single points without and with spin–orbit coupling, in the DFT code, 3 runs (37 to 39 atoms): 47 to 189 s each on 16 vCPUs (AMD EPYC, Intel Xeon).", "CCSD(T) in a triple-zeta basis, and MP2 in a quadruple-zeta one, in the DFT code, 4 runs (29 to 39 atoms): 71 to 215 s each on one H100.", "PBE0 single points without and with spin–orbit coupling, in the DFT code, 3 runs (2 to 10 atoms): 3 to 4 s each on 4 vCPUs (AMD EPYC).", "CCSD(T) in a triple-zeta basis, and MP2 in a quadruple-zeta one, in the DFT code, 2 runs (2 atoms): 3 s each on 4 vCPUs (AMD EPYC).", "PBE0 single points without and with spin–orbit coupling, in the DFT code (29 atoms): 64 s on 8 vCPUs (AMD EPYC).", "CCSD(T) in a triple-zeta basis, and MP2 in a quadruple-zeta one, in the DFT code (10 atoms): 11 s on 8 vCPUs (AMD EPYC).", "search for the saddle point, with the learned potential OrbMol-v2, 2 runs (39 atoms): 1,617 to 4,534 s each on 4 vCPUs (AMD EPYC).", "PBE0-D3(BJ) saddle search and vibrations, in the DFT code (39 atoms): 1,144 s on 16 vCPUs (Intel Xeon).", "ωB97M-V saddle search, relaxations and vibrations, in the DFT code (39 atoms): 2,086 s on 32 vCPUs (Intel Xeon)."]}